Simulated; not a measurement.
{"guest": "O", "face": "Al₃Sc(111)", "about": "O on the face and between the atoms under it. That bears on whether it gathers at the face of a growing film of Al3Sc, or is buried in it. The face was cut from the crystal with a = 4.09 Å, with Al and Sc outermost.", "coverage": "4 O atoms in the cell, or 4.6 on each nm². One goes under the face while the others stay on their sites.", "method": "Plane-wave PAW DFT in VASP 6.6.1, with its usual datasets at 450 eV. rev-vdW-DF2 made the structures, from the proposals of the learned potential PET-MAD. RPBE, BEEF-vdW and r²SCAN+rVV10 are single points on those, with all lengths scaled to each one's own lattice. The face is an ideal one, in a small cell with no other defect, and energies are electronic unless they say otherwise. The slab is Al54Sc18, 12.0 Å thick with its lowest 24 atoms held, in a cell of 0.87 nm² by 25.3 Å. Its k-mesh is 2×2 shifted for structures and 4×4 shifted for energies, which are extrapolated from a Gaussian smearing of 0.2 eV, and have a dipole correction. The slab's runs have no spin, and each state was tested for a magnet from one start in rev-vdW-DF2. Against rev-vdW-DF2's, lengths are +1.1% in RPBE, +0.1% in BEEF-vdW, -0.3% in r²SCAN+rVV10. A depth is measured from the surface that a ball of radius 4 Å traces as it rolls over the film's nuclei. An atom is on the face where that is negative, shallow down to 2.15 Å, and deep from there to 4.3 Å.", "search": "PET-MAD relaxed 64 layers on the lone atom's sites, and DFT 3 of them. The layer is the lowest whose atoms all stay apart and on the face. It was then lowered by 1 move of a single atom to a better site on the face. The atom that goes under is PET-MAD's most weakly bound, among those whose removal moves no other by over 0.9 Å, if there are any. PET-MAD relaxed 480 starts of that atom, on the face and under it, and found 80 minima that leave the other atoms on their sites. DFT relaxed the lowest few of each zone, and also started in up to three shallow holes where PET-MAD has no minimum. A zone's state is the lowest that ended there. Any structure in which whole planes of the film had slid was set aside, even if lower, since these values are for the unfaulted film. PET-MAD then tried 192 bands between near minima, and 96 pushes of the atom. A top is the highest saddle that DFT converged on the lowest route that was found between two states, and was followed down on both sides. A route may begin at any site on the face whose depth is less than −0.8 Å, since moves along the face are taken to be easier. A lower state or route may exist, and a hop this near the face needn't have the bulk's barrier.", "known_errors": ["Our check against measurements, mostly quoted ones, had only lone atoms in pure metals, with no halogen and only two on a lattice site. It added the interstitials' zero-point energies. For the deepest H's energy against the enthalpy of solution in the bulk, in 14 cases (H), rev-vdW-DF2 was off by a mean 0.11 eV (24% of their mean size), and by 21% in the changes between them, which met our mark. The first figure is 42% in RPBE, 52% in BEEF-vdW and 23% in r²SCAN+rVV10. For the face's state against the deepest, beside the enthalpy of segregation, in 15 cases (C, S, Si and H), rev-vdW-DF2 was off by a mean 0.29 eV (23% of their mean size), and by 56% in the changes between them, which missed our mark. The first figure is 25% in RPBE, 25% in BEEF-vdW and 30% in r²SCAN+rVV10. Those on a lattice site were off by 0.70 eV (50%) and 0.75 eV (79%), against measurements that we had marked beforehand as weak.", "For the barriers against measured ones, most of which are of diffusion in the bulk and were set beside the inner hop's, in 15 cases (C, H, N and O), rev-vdW-DF2 was off by a mean 0.24 eV (18% of their mean size), and by 34% in the changes between them, which missed our mark. The first figure is 17% in RPBE, 19% in BEEF-vdW and 19% in r²SCAN+rVV10.", "In random samples, the differences between a case's states and tops moved by a mean 0.01 eV (1% of their mean size) and at most 0.10 eV, in 174 cases, with two more k-points each way in rev-vdW-DF2. Lone atoms' formation energies then moved by a mean 0.01 eV (1% of their mean size) and at most 0.14 eV, in 171 cases. The Bader charges' grid wasn't tested.", "Our DFT code, a second code with its own datasets, differed on the energies between states and tops by a mean 0.02 eV (1% of their mean size) and at most 0.14 eV, in 122 cases, and in r²SCAN+rVV10 by a mean 0.02 eV (1% of their mean size) and at most 0.15 eV, in 122 cases. It didn't repeat the formation energies.", "On lattice sites, a larger slab moved those differences in rev-vdW-DF2 by a mean 0.11 eV (13% of their mean size) and at most 0.53 eV, in 18 cases, and the formation energies by a mean 0.09 eV (5% of their mean size) and at most 0.59 eV, in 20 cases.", "Between the atoms, a larger slab moved those differences in rev-vdW-DF2 by a mean 0.08 eV (4% of their mean size) and at most 0.37 eV, in 9 cases, and the formation energies by a mean 0.05 eV (4% of their mean size) and at most 0.20 eV, in 9 cases.", "With three times the starts, on the same potential, 1 of 119 states and 1 of 15 tops were new or over 0.05 eV lower."], "states": {"on the face": {"mean_formation_energy_eV": {"from": "H2O less H2, in the gas", "rev-vdW-DF2": -2.33, "RPBE": -1.89, "BEEF-vdW": -2.24, "r²SCAN+rVV10": -2.45, "range": "0.56 eV, 25% of their mean size", "signs": "agree"}, "in_rev-vdW-DF2": {"depth_Å": -1.21, "height_over_the_clean_face's_outermost_atoms_Å": 0.84, "nearest_neighbours_Å": {"Al": [1.84, 1.84], "Sc": [2.03]}, "nearest_other_guest_Å": 3.68, "bader_charge_e": -1.61, "largest_move_of_a_film_atom_Å": 0.25, "strain_energy_of_the_film_without_its_guests_on_the_structures_mesh_eV": 0.47, "wavenumbers_cm-1": "389 426 476", "it_and_its_neighbours_Å": "O 0.00 0.00 0.84; Al 1.66 0.13 0.05; Al -0.95 -1.36 0.03; Sc -0.91 1.56 -0.09; O -1.83 3.19 0.80; O -4.97 -2.87 0.85; O 4.98 2.87 0.85"}}, "shallow": {"energy_over_that_on_the_face_eV": {"rev-vdW-DF2": 0.45, "RPBE": 0.62, "BEEF-vdW": 0.57, "r²SCAN+rVV10": 0.49, "range": "0.17 eV, 32% of their mean size", "signs": "agree"}, "in_rev-vdW-DF2": {"depth_Å": 0.06, "height_over_the_clean_face's_outermost_atoms_Å": -0.39, "nearest_neighbours_Å": {"Al": [1.8, 1.8], "Sc": [2.19, 2.26]}, "nearest_other_guest_Å": 2.54, "bader_charge_e": -1.65, "largest_move_of_a_film_atom_Å": 0.52, "strain_energy_of_the_film_without_its_guests_on_the_structures_mesh_eV": 0.78, "wavenumbers_cm-1": "301 353 676", "it_and_its_neighbours_Å": "O 0.00 0.00 -0.39; Al 1.63 -0.73 -0.17; Al -1.29 1.00 0.38; Sc -1.06 -1.92 -0.27; Sc 0.51 0.71 -2.48; O -2.13 -0.50 0.90; O -0.14 2.26 0.98; O 4.80 -0.76 0.90"}}, "deep": {"energy_over_that_on_the_face_eV": {"rev-vdW-DF2": 1.47, "RPBE": 1.6, "BEEF-vdW": 1.64, "r²SCAN+rVV10": 1.61, "range": "0.17 eV, 11% of their mean size", "signs": "agree"}, "in_rev-vdW-DF2": {"depth_Å": 2.82, "height_over_the_clean_face's_outermost_atoms_Å": -3.15, "nearest_neighbours_Å": {"Al": [1.86, 1.86, 1.87], "Sc": [2.13]}, "nearest_other_guest_Å": 5.01, "bader_charge_e": -1.79, "largest_move_of_a_film_atom_Å": 0.33, "strain_energy_of_the_film_without_its_guests_on_the_structures_mesh_eV": 0.71, "wavenumbers_cm-1": "374 463 474", "it_and_its_neighbours_Å": "O 0.00 0.00 -3.15; Al 0.57 1.58 -2.37; Al 0.54 -1.58 -2.32; Al -0.33 -0.01 -4.99; Sc -2.03 0.01 -2.51; O 0.51 -4.18 0.82; O 2.37 -1.59 0.96; O 2.31 4.21 0.89"}}}, "barriers": {"rates": "By transition-state theory for one atom, at kT/h over the highest in free energy of the top and the two states, with no tunnelling or count of equivalent paths. Only that atom vibrates, harmonically and as in rev-vdW-DF2, with modes under 50 cm⁻¹ raised to that. At a top it has the two modes across its own motion.", "°C": [200, 300, 400], "from the face to the shallow state": {"route": "PET-MAD's route has 1 saddle. DFT tried the tops of 2 routes.", "inward": {"barrier_eV": {"rev-vdW-DF2": 0.64, "RPBE": 0.69, "BEEF-vdW": 0.7, "r²SCAN+rVV10": 0.65, "range": "0.06 eV, 9% of their mean size"}, "rev-vdW-DF2_zero_point_change_to_the_top_eV": -0.01, "rev-vdW-DF2_prefactor_at_300_°C_per_s": "6.1e+12", "log10_rate_constant_per_s": {"rev-vdW-DF2": [6.0, 7.2, 8.1], "RPBE": [5.5, 6.8, 7.7], "BEEF-vdW": [5.4, 6.7, 7.6], "r²SCAN+rVV10": [5.9, 7.1, 8.0], "range": [0.6, 0.5, 0.5]}}, "outward": {"barrier_eV": {"rev-vdW-DF2": 0.19, "RPBE": 0.07, "BEEF-vdW": 0.13, "r²SCAN+rVV10": 0.17, "range": "0.12 eV, 86% of their mean size"}, "rev-vdW-DF2_zero_point_change_to_the_top_eV": -0.01, "rev-vdW-DF2_prefactor_at_300_°C_per_s": "5.4e+12", "log10_rate_constant_per_s": {"rev-vdW-DF2": [10.8, 11.1, 11.4], "RPBE": [12.0, 12.2, 12.3], "BEEF-vdW": [11.5, 11.7, 11.9], "r²SCAN+rVV10": [11.0, 11.4, 11.6], "range": [1.2, 1.1, 0.9]}}, "top_in_rev-vdW-DF2": {"depth_Å": -0.67, "height_over_the_clean_face's_outermost_atoms_Å": 0.36, "nearest_neighbours_Å": {"Al": [1.75, 1.79], "Sc": [2.07]}, "nearest_other_guest_Å": 2.45, "bader_charge_e": -1.6, "largest_move_of_a_film_atom_Å": 0.66, "strain_energy_of_the_film_without_its_guests_on_the_structures_mesh_eV": 0.84, "wavenumbers_cm-1": "431 763", "it_and_its_neighbours_Å": "O 0.00 0.00 0.36; Al 1.55 -0.49 -0.30; Al -1.32 1.19 0.59; Sc -1.15 -1.65 -0.13; O -2.36 -0.24 0.97; O -0.18 2.55 0.98; O 4.66 -0.48 0.87"}, "minima_on_its_two_sides_in_rev-vdW-DF2": {"outer": {"is": "on the face", "depth_Å": -1.02, "eV_against_the_top_on_the_structures_mesh": -0.04}, "inner": {"is": "shallow", "depth_Å": 0.05, "eV_against_the_top_on_the_structures_mesh": -0.24}}}, "from the shallow state to the deep state": {"route": "PET-MAD's route has 8 saddles, of which DFT tried the highest 4. DFT tried the tops of 3 routes.", "inward": {"barrier_eV": {"rev-vdW-DF2": 1.32, "RPBE": 1.31, "BEEF-vdW": 1.37, "r²SCAN+rVV10": 1.46, "range": "0.15 eV, 11% of their mean size"}, "rev-vdW-DF2_zero_point_change_to_the_top_eV": -0.02, "rev-vdW-DF2_prefactor_at_300_°C_per_s": "6.4e+12", "log10_rate_constant_per_s": {"rev-vdW-DF2": [-1.1, 1.3, 3.1], "RPBE": [-1.0, 1.4, 3.2], "BEEF-vdW": [-1.6, 0.9, 2.7], "r²SCAN+rVV10": [-2.6, 0.1, 2.0], "range": [1.6, 1.3, 1.2]}}, "outward": {"no_single_barrier_or_rate": "In rev-vdW-DF2 on the structures' mesh, the route passes a minimum 0.42 eV under this state, at a depth of 1.6 Å, from which it has to climb 0.50 eV. That minimum would hold the atom, and the top's height wouldn't give the time that this way takes.", "top_over_this_state_eV": {"rev-vdW-DF2": 0.3, "RPBE": 0.33, "BEEF-vdW": 0.31, "r²SCAN+rVV10": 0.34, "range": "0.04 eV, 13% of their mean size"}}, "top_in_rev-vdW-DF2": {"depth_Å": 2.22, "height_over_the_clean_face's_outermost_atoms_Å": -2.63, "nearest_neighbours_Å": {"Al": [1.8, 1.81], "Sc": [2.13]}, "nearest_other_guest_Å": 4.34, "bader_charge_e": -1.75, "largest_move_of_a_film_atom_Å": 0.3, "strain_energy_of_the_film_without_its_guests_on_the_structures_mesh_eV": 0.85, "wavenumbers_cm-1": "351 652", "it_and_its_neighbours_Å": "O 0.00 0.00 -2.63; Al 0.43 1.74 -2.51; Al 0.36 -1.75 -2.40; Sc -2.12 0.01 -2.48; O 0.27 -4.13 0.77; O 2.10 -1.52 0.85; O 2.05 4.14 0.88"}, "minima_on_its_two_sides_in_rev-vdW-DF2": {"outer": {"is": "shallow", "depth_Å": 1.63, "eV_against_the_top_on_the_structures_mesh": -0.31}, "inner": {"is": "deep", "depth_Å": 2.82, "eV_against_the_top_on_the_structures_mesh": -0.3}}}}, "doubts": ["Some of these results are doubtful; see the notes after them."], "notes_on_the_results": {"doubts": ["The top before the deep state may be too high, as another route couldn't be settled in DFT. Its proposed saddle didn't converge."]}, "run_times": ["rev-vdW-DF2 single points on a crystal at several volumes in VASP (4 atoms): 396 s on 16 vCPUs (AMD EPYC).", "RPBE single points on a crystal at several volumes in VASP (4 atoms): 30 s on 16 vCPUs (AMD EPYC).", "BEEF-vdW single points on a crystal at several volumes in VASP (4 atoms): 408 s on 16 vCPUs (AMD EPYC).", "r²SCAN+rVV10 single points on a crystal at several volumes in VASP (4 atoms): 170 s on 16 vCPUs (AMD EPYC).", "a search with the learned potential PET-MAD, 14 runs (72 to 76 atoms): 15 to 3,840 s each on 16 vCPUs (AMD EPYC, Intel Xeon).", "rev-vdW-DF2 relaxation of a slab in VASP, with the learned potential PET-MAD choosing the steps, 24 runs (72 to 76 atoms): 305 to 807 s each on 16 vCPUs (AMD EPYC, Intel Xeon).", "rev-vdW-DF2 single point on a slab in VASP, with Bader's charges by critic2, 12 runs (72 to 76 atoms): 544 to 1,060 s each on 16 vCPUs (AMD EPYC, Intel Xeon).", "RPBE, BEEF-vdW and r²SCAN+rVV10 single points on a slab in VASP, 8 runs (72 to 76 atoms): 2,244 to 5,623 s each on 16 vCPUs (AMD EPYC, Intel Xeon).", "rev-vdW-DF2 test for spin in VASP (72 atoms): 769 s on 16 vCPUs (AMD EPYC).", "rev-vdW-DF2 test for spin, force constants of a guest, and single point without it in VASP, 8 runs (76 atoms): 1,199 to 6,209 s each on 16 vCPUs (AMD EPYC, Intel Xeon).", "rev-vdW-DF2 search for a saddle in VASP, with the learned potential PET-MAD choosing the steps, 13 runs (76 atoms): 397 to 1,673 s each on 16 vCPUs (AMD EPYC, Intel Xeon).", "rev-vdW-DF2 relaxations from a saddle's two sides in VASP, with the learned potential PET-MAD choosing the steps, 4 runs (76 atoms): 434 to 1,418 s each on 16 vCPUs (AMD EPYC).", "rev-vdW-DF2 relaxation of a molecule, and its single points in four functionals, in VASP, 2 runs (2 to 3 atoms): 132 to 209 s each on 16 vCPUs (AMD EPYC)."]}